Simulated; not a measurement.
{"formula": "Gd4ZrO4Se4", "space_group": "C2/m", "property": "effective masses", "method": {"name": "r²SCAN without spin–orbit coupling or phonons, as the bare bands' conductivity masses, averaged over each edge's carriers at 300 K", "program": "The DFT code and BoltzTraP2 26.3.1", "known_error": "We have no test on magnets, whose masses depend strongly on the functional."}, "notes": ["A carrier's mass is the harmonic mean over directions.", "The distance to the next band is the least at one k-point, among the states within 0.1 eV of the edge.", "Spin–orbit coupling on its heavy atoms can change the masses markedly.", "The moments are held in their order, which a real crystal may have lost at 300 K. Another order, even of nearly the same energy, can halve or double a heavy mass.", "The remaining notes are on the crystal's structure and ground state.", "The gap in r²SCAN is typically 20 to 30% too narrow, by our tests.", "r²SCAN can choose the wrong magnetic order, or give one to a crystal that really has none."], "caution": "The crystal's structure or ground state is in some doubt; see the notes after the results.", "values": {"electron_mass_mₑ": 0.56, "electron_masses_by_direction_mₑ": {"along b": 0.23, "at 7° from a": 1.2, "at 7° from the normal to the ab plane": 11}, "electron_density_of_states_mass_mₑ": 1.1, "effective_density_of_conduction_states_at_300_K_per_cm3": 2.8e+19, "distance_to_the_next_conduction_band_of_its_spin_eV": 1.08, "hole_mass_mₑ": 1.7, "hole_masses_by_direction_mₑ": {"at 17° from the normal to the bc plane": 0.85, "along b": 2.8, "at 17° from c": 5.1}, "hole_density_of_states_mass_mₑ": 5.0, "effective_density_of_valence_states_at_300_K_per_cm3": 2.8e+20, "distance_to_the_next_valence_band_of_its_spin_eV": 0.0}, "structure": {"cell": {"a": 15.833, "b": 3.799, "c": 9.91, "beta": 117.1}, "sites": [["Gd", "4i", 0.2249, 0, 0.3317], ["Gd", "4i", 0.4735, 0, 0.6639], ["Zr", "2a", 0, 0, 0], ["O", "4i", 0.0542, 0, 0.2315], ["O", "4i", 0.3161, 0, 0.5881], ["Se", "4i", 0.1155, 0, 0.6294], ["Se", "4i", 0.3727, 0, 0.982]], "relaxed_in": "r²SCAN", "starting_structure": "a calculated one from the Open Quantum Materials Database"}, "ground_state": {"method": "r²SCAN", "program": "dft", "energy_above_hull_meV_per_atom": 19, "magnetic_order": "antiferromagnetic", "kind_of_order_is_decided_in_this_method": false}, "notes_on_the_results": {"notes": ["The magnetic cell is twice as large as the crystal's primitive cell. That folds the bands, so the next band can be the same one, brought from another wavevector.", "The remaining notes are on the crystal's structure and ground state.", "The magnetic order is undecided, since the lowest states are too close to rank with confidence."]}, "run_times": {"this_property": ["r²SCAN single point with band energies, 9 runs (26 atoms, 72 k-points, spin-polarised): from 62 s (bands at 1 k-point) to 9.4 min (bands at 149 k-points) on 16 vCPUs (Intel Xeon), summing to 40 min.", "BoltzTraP2, band interpolation and Boltzmann transport (26 atoms, 14 bands, 584 irreducible k-points): 7 s on 4 vCPUs (Intel Xeon).", "Together these used 11 vCPU-hours."]}}